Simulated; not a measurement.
{"formula": "MnB", "space_group": "Cmcm", "property": "vacancy", "of": {"defect": "Mn vacancy", "charge": 0}, "method": {"name": "r²SCAN supercell, relaxed in a fixed cell", "program": "dft", "known_error": "In 25 pure metals the vacancy's energy was 0.3 eV from the measured one on average and up to 1.1 eV off; no alloy or metallic compound was checked, and of magnetic compounds only two oxides, whose O vacancies were 0.3 and 0.9 eV too high."}, "notes": ["It is in a ferromagnetic supercell of 96 atoms that repeats every 9.7 Å.", "In the compound the chemical potential of Mn is at most its element's, and wherever it is lower, the vacancy costs less by as much.", "The remaining notes are on the crystal's structure and ground state.", "r²SCAN can give a metal moments that are too large, or that the real one lacks, and can choose the wrong order."], "structure": {"cell": {"a": 2.972, "b": 7.625, "c": 2.945}, "sites": [["Mn", "4c", 0, 0.1441, 0.25], ["B", "4c", 0, 0.4316, 0.25]], "relaxed_in": "r²SCAN", "starting_structure": "a calculated one from the Materials Cloud three-dimensional crystals database, as copied in the data set Massive Atomic Diversity"}, "values": {"formation_energy_with_its_atom_put_in_its_element_eV": 2.85, "the_same_with_no_atom_moved_eV": 2.99, "element_as": "antiferromagnetic δ-Mn (space group Im-3m, lower in r²SCAN than its usual form)", "change_of_net_moment_muB": -3.0}, "ground_state": {"method": "r²SCAN", "program": "dft", "energy_above_hull_meV_per_atom": 11, "magnetic_order": "ferromagnetic"}, "notes_on_the_results": {"notes": ["Relaxing moves the nearest atoms: 7 B by between 0.06 Å inwards and 0.07 Å outwards.", "A learned potential (PET-OMat) gave DFT its first guess, and found no other low minimum by pushing the atoms around this vacancy.", "The remaining notes are on the crystal's structure and ground state.", "The crystal lies 11 meV per atom above another structure of this formula, a measured one (COD 4003013) in space group Pnma."]}, "run_times": {"this_property": ["The learned potential PET-OMat, relaxations of a supercell with a vacancy (95 atoms, 1 defect position): 30 s on 16 vCPUs (Intel Xeon).", "r²SCAN relaxation in a fixed cell, 2 runs (3×3×3 k-mesh, spin-polarised, 4 steps): 2.5 min (96 atoms) and 2.7 min (95 atoms) on 16 vCPUs (AMD EPYC).", "r²SCAN single point, 3 runs (spin-polarised): from 39 s (4 atoms, 4,608 k-points) to 7.7 min (95 atoms, 192 k-points) on 16 vCPUs (AMD EPYC), summing to 11 min.", "r²SCAN single point (4 atoms, 648 k-points, spin-polarised): 8 s on 4 vCPUs (AMD EPYC).", "Together these used 4.5 vCPU-hours.", "Its runs, timed or not, include those on the perfect crystal, but not any shared ones behind its element's energy."]}}